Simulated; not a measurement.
{"formula": "Fr2AmBr4", "space_group": "I4/mmm", "property": "magnetic ground state among collinear orders", "method": {"name": "r²SCAN+rVV10", "program": "dft", "known_error": "On compounds of Ce, Yb and the actinides in our tests, it told rightly whether a magnet has a net moment or is an antiferromagnet in 29 of 41, and gave moments to 30 of 43 that have no magnetic order."}, "notes": ["The moments are spins alone, and a site's is that within a sphere whose radius is about 0.4 of its atom's shortest bond.", "The values with spin–orbit coupling rest on a further run, with no atom moved and the spins started along c. All the others leave it out.", "Nearly all the compounds of Am and Fr from which the hull is built are copies of like elements' compounds, so a missing competing phase is likelier than usual.", "A partly filled 5f shell has several states in r²SCAN, and a calculation can end in one that is up to 0.1 eV per atom above the lowest, with another gap and another ranking of the magnetic orders. In our tests against measurement, r²SCAN bound trivalent americium too weakly, by about 0.8 eV for each Am atom, and tetravalent by 0.4. So it can make americium divalent where it really isn't.", "The moments on americium are the spins alone, without the orbital moment. In trivalent americium, the usual kind, the orbital moment cancels the spin, so americium may really have no moment.", "r²SCAN puts the filled 5f levels of americium too high and the empty ones too low, so the real gap may be much wider than r²SCAN's, as it was by 1.5 to 2 eV in our tests of three dioxides.", "The ground state's two gaps alone don't show whether spin–orbit coupling has inverted the bands.", "With spin–orbit coupling a gap in r²SCAN+rVV10 is usually too narrow, unless the bands are inverted, so it needn't be nearer the real one than the gap without."], "caution": "Some of these results are doubtful; see the notes after them.", "structure": {"cell": {"a": 5.836, "c": 18.296}, "sites": [["Fr", "4e", 0, 0, 0.3599], ["Am", "2a", 0, 0, 0], ["Br", "4c", 0, 0.5, 0], ["Br", "4e", 0, 0, 0.1632]], "relaxed_in": "r²SCAN+rVV10", "starting_structure": "a guess, made by putting other elements into another crystal's structure, with its cell estimated from like compounds, by learned potentials and a fit to DFT's volumes"}, "values": {"magnetic_order": "ferromagnetic", "kind_of_order_is_decided_in_this_method": false, "net_moment_μB_per_formula_unit": 7.0, "magnetisation_T": 0.26, "site_moments_μB": {"Am": 6.56}, "with_spin_orbit": {"sizes_of_spin_moments_μB": {"Am": 6.39}, "net_spin_moment_μB_per_formula_unit": 6.86}, "without_it_on_the_same_k_points": {"sizes_of_spin_moments_μB": {"Am": 6.56}, "net_spin_moment_μB_per_formula_unit": 7.0}, "list_of_orders": [{"order": "spins opposed in none of the Am–Am pairs at 5.84 Å and half at 10.04 Å", "energy_meV_per_magnetic_atom": 0.0}, {"order": "spins opposed in none of the Am–Am pairs at 5.84 Å and all at 10.04 Å", "energy_meV_per_magnetic_atom": 0.0}, {"order": "parallel spins", "energy_meV_per_magnetic_atom": 0}, {"order": "spins opposed in half of the Am–Am pairs at 5.84 Å and 1/4 at 10.04 Å", "energy_meV_per_magnetic_atom": 5.7}, {"order": "spins opposed in all of the Am–Am pairs at 5.84 Å and half at 10.04 Å", "energy_meV_per_magnetic_atom": 10.7}]}, "ground_state": {"method": "r²SCAN+rVV10", "program": "dft", "energy_above_hull_meV_per_atom": 36}, "notes_on_the_results": {"notes": ["By their coarse meshes of k-points, the list's energies can be several meV off.", "The magnetic order is undecided, since the lowest states are too close to rank with confidence. One of them has opposed spins and no net moment, and the values are for another. The pairs that Br bridges at over 140° are Am–Br–Am at 5.84 Å (180°).", "This is the lowest state found from six collinear starts. The list's distances and energies, per Am, are from rougher runs with fewer k-points, on the structure relaxed from parallel spins. With the full k-points, and relaxed only where that promised a gain, the best other state lies within 0.1 meV per Am of it. In the rougher runs, an opposed order at 0.0 meV per Am has a gap in r²SCAN+rVV10 that is 0.06 eV wider than parallel spins'. The list leaves out further states, from +5.7 up."]}}